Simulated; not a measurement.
{"formula": "Fe2OF3", "space_group": "C2", "property": "electric field gradients and quadrupole couplings", "method": {"name": "r²SCAN+U (U = 2.5 eV on Fe)", "program": "dft", "known_error": "In our tests on 74 crystals, none a known magnet or with a U, 83 quadrupole couplings lay typically 10% from the measured ones, but small ones can be far off, and in four salts with nearly degenerate d orbitals Fe's Mössbauer splittings were mostly 1.6 to 3 times too large."}, "notes": ["The gradients are for atoms at rest. Vzz is the tensor's principal value of largest size. A coupling is the size of eQVzz/h, for the isotope's tabulated quadrupole moment Q (Stone, IAEA, INDC(NDS)-0833, 2021). A site's number counts its element's sites in the structure's order.", "The gradients are those of the magnetic state, whose order, uneven filling of the orbitals or slight distortion can give a site a gradient or an asymmetry that the structure's symmetry forbids. Where it makes a site's atoms differ, the largest is given. An NQR line leaves out the hyperfine field of that order, which would split it.", "The remaining notes are on the crystal's structure and ground state.", "In our tests on five chlorides and bromides, the gap in r²SCAN with a U was up to 1.5 eV too narrow. We have tested no fluoride, whose gap may be several eV too narrow.", "r²SCAN+U can choose the wrong magnetic order, or give one to a crystal that really has none."], "caution": "Some of these results are doubtful; see the notes after them.", "structure": {"cell": {"a": 9.218, "b": 6.582, "c": 7.502, "beta": 113.79}, "sites": [["Fe", "2a", 0, 0, 0], ["Fe", "2b", 0, 0.9821, 0.5], ["Fe", "4c", 0.1661, 0.4642, 0.167], ["Fe", "4c", 0.1681, 0.4348, 0.6673], ["O", "2a", 0, 0.2899, 0], ["O", "4c", 0.1686, 0.1439, 0.6684], ["F", "2a", 0, 0.6788, 0], ["F", "4c", 0.0686, 0.4683, 0.3609], ["F", "4c", 0.0937, 0.9476, 0.3054], ["F", "4c", 0.1706, 0.7519, 0.6672], ["F", "4c", 0.2357, 0.966, 0.0265]], "relaxed_in": "r²SCAN+U (U = 2.5 eV on Fe)", "starting_structure": "a calculated one from the Materials Project"}, "values": {"sites": {"Fe1": {"Vzz_1e21_V_per_m2": 14.6, "asymmetry": 0.05}, "Fe2": {"Vzz_1e21_V_per_m2": -7.92, "asymmetry": 0.35}, "Fe3": {"Vzz_1e21_V_per_m2": -13.7, "asymmetry": 0.53}, "Fe4": {"Vzz_1e21_V_per_m2": 14.6, "asymmetry": 0.02}, "O1": {"Vzz_1e21_V_per_m2": -4.74, "asymmetry": 0.08, "Vzz_axis": "at 90° to its shortest bond (to Fe)", "isotope": "17O", "quadrupole_coupling_size_MHz": 2.93, "highest_NQR_line_MHz": 0.879}, "O2": {"Vzz_1e21_V_per_m2": -4.73, "asymmetry": 0.04, "Vzz_axis": "at 89° to its shortest bond (to Fe)", "isotope": "17O", "quadrupole_coupling_size_MHz": 2.93, "highest_NQR_line_MHz": 0.878}, "F1": {"Vzz_1e21_V_per_m2": -7.67, "asymmetry": 0.26}, "F2": {"Vzz_1e21_V_per_m2": 7.17, "asymmetry": 0.86}, "F3": {"Vzz_1e21_V_per_m2": 7.38, "asymmetry": 0.79}, "F4": {"Vzz_1e21_V_per_m2": -7.67, "asymmetry": 0.4}, "F5": {"Vzz_1e21_V_per_m2": 7.35, "asymmetry": 0.79}}}, "ground_state": {"method": "r²SCAN+U", "program": "dft", "energy_above_hull_meV_per_atom": 38, "magnetic_order": "ferrimagnetic"}, "notes_on_the_results": {"notes": ["By Löwdin's projections, O1's p orbital along the axis of Vzz holds 1.81 electrons, and the two across it 1.71 each on average; O2's p orbital along the axis of Vzz holds 1.81 electrons, and the two across it 1.70 each on average. These counts move charge from anions to cations, so they compare only between sites with like neighbours, and to about 0.03 electron. In our tests an imbalance of under 0.2 electron followed the gradient poorly.", "Where the asymmetry is near 1, Vzz's sign and axis say little.", "The remaining notes are on the crystal's structure and ground state.", "Another structure of this formula, one from the Materials Project in space group Amm2, lies 9 meV per atom below the crystal.", "The electrons with a U may settle in several states, and this is the lowest that a search found in this cell."]}, "run_times": {"this_property": ["r²SCAN+U single point with electric field gradients (18 atoms, 192 k-points, spin-polarised): 1.8 min on 16 vCPUs (Intel Xeon).", "r²SCAN+U single point (18 atoms, 192 k-points, spin-polarised): 1.9 min on 16 vCPUs (Intel Xeon).", "Together these used 59 vCPU-minutes."]}}